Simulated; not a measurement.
{"formula": "Lu2Mn2O7", "space_group": "Fd-3m", "property": "dielectric response", "method": {"name": "r²SCAN+U (U = 1.7 eV on Mn) finite displacements for the vibrations and the Born charges, by forces and Berry phases, and HSE06 perturbation theory for the electronic permittivity, at 0 K, in its magnetic order", "program": "dft", "known_error": "In our tests of this method on magnetic insulators in which HSE06 gave a value, most of them with a U, the electronic permittivity was typically 5% from the measured one (12 crystals, whose mean errors reached 10%), and the static one typically 7% (15, many measured at room temperature, whose mean errors reached 21%)."}, "notes": ["Perturbation theory here doesn't take r²SCAN with spin, so the electronic permittivity is HSE06's, on the same structure.", "The indices and the reflectance, at normal incidence, hold well below the gap and above the vibrations, and the polarisability is by Clausius and Mossotti's relation.", "Tensors have x along a and y in the plane of a and b, and a Born tensor is that of the atom at its site's listed position, with a row for each direction of the field. An element's sites are numbered in the structure's order.", "The listed frequencies are harmonic, at Γ and transverse, with each degenerate set given once. Stability away from Γ wasn't calculated.", "The remaining notes are on the crystal's structure and ground state.", "In our tests on oxides, the gap in r²SCAN with a U missed measured ones by 0.5 eV on average, and was about as often too wide as too narrow.", "r²SCAN+U can choose the wrong magnetic order, or give one to a crystal that really has none."], "structure": {"origin_choice": 2, "cell": {"a": 9.811}, "sites": [["Lu", "16c", 0, 0, 0], ["Mn", "16d", 0.5, 0.5, 0.5], ["O", "8a", 0.125, 0.125, 0.125], ["O", "48f", 0.4195, 0.125, 0.125]], "relaxed_in": "r²SCAN+U (U = 1.7 eV on Mn)", "starting_structure": "a calculated one from the Materials Project"}, "values": {"static_permittivity": 20.1, "electronic_permittivity": 6.15, "ionic_permittivity": 14.0, "refractive_index": 2.48, "principal_refractive_indices": [2.479, 2.479, 2.479], "birefringence": 0.0, "reflectance_below_the_gap": 0.181, "electronic_polarisability_Å3_per_formula_unit": 17.8, "static_permittivity_tensor": [[20.1, 0, 0], [0, 20.1, 0], [0, 0, 20.1]], "electronic_permittivity_tensor": [[6.15, 0, 0], [0, 6.15, 0], [0, 0, 6.15]], "born_charges_e": [{"site": "Lu", "mean": 3.87, "tensor": [[3.87, 0.01, 0.01], [0.01, 3.87, 0.01], [0.01, 0.01, 3.87]]}, {"site": "Mn", "mean": 4.71, "tensor": [[4.71, -0.34, -0.34], [-0.34, 4.71, -0.34], [-0.34, -0.34, 4.71]]}, {"site": "O1", "mean": -2.62}, {"site": "O2", "mean": -2.42, "tensor": [[-1.73, 0, 0], [0, -2.77, -1.32], [0, -1.32, -2.77]]}], "infrared_active_frequencies_cm-1": [122, 145, 296, 359, 447, 500, 572], "permittivity_that_each_adds": [6.08, 0.15, 0.86, 0.09, 4.56, 1.25, 1.0], "other_optical_frequencies_cm-1": [48, 94, 241, 255, 272, 280, 342, 354, 372, 390, 466, 496, 518, 526, 597, 606, 634, 728], "highest_polar_longitudinal_frequency_cm-1": 719}, "measured": ["Measured: highest zone-centre phonon 598 cm⁻¹ (powder, Raman)."], "ground_state": {"method": "r²SCAN+U", "program": "dft", "energy_above_hull_meV_per_atom": 0, "magnetic_order": "ferromagnetic"}, "notes_on_the_results": {"notes": ["Of the 14.0 that the ions add to the mean permittivity, 6.08 comes from the vibration at 122 cm⁻¹ (kinetic energy 56% Lu, 26% Mn and 17% O), 4.56 from that at 447 cm⁻¹ (64% O and 31% Mn) and 1.25 from that at 500 cm⁻¹ (82% O and 17% Mn). The polar vibrations' mean frequency, weighted by what each adds and taken over inverse squares, is 175 cm⁻¹.", "The lowest optical vibration's kinetic energy is 100% Lu, and the highest one's 100% O.", "The structure's symmetry forbids piezoelectricity.", "For comparison, the crystal was relaxed again and calculated wholly in PBEsol, with a U of 3.9 eV on Mn. Its volume there is 0.4% smaller. Its gap on the k-mesh is then 1.10 eV. That gives a mean electronic permittivity of 7.79 and a static one of 21.0, with the lowest vibration at 49 cm⁻¹. That relaxation, and any run in PBEsol with phonons or Berry phases, count in this record's times, but not in its values."]}, "run_times": {"this_property": ["r²SCAN+U finite-difference Γ-point phonons with their ground state (22 atoms, 4×4×4 k-mesh, spin-polarised): 74 s on 16 vCPUs (AMD EPYC).", "r²SCAN+U single point with Berry-phase polarisation (22 atoms, 5×5×5 k-mesh, spin-polarised): 20 s on 4 vCPUs (Intel Xeon).", "r²SCAN+U single point with Berry-phase polarisation, 6 runs (22 atoms, 5×5×5 k-mesh, spin-polarised): 13 to 84 s each on 16 vCPUs, summing to 2.8 min.", "HSE06 single point (22 atoms, 3×3×3 k-mesh, spin-polarised): 42 s on 16 vCPUs (Intel Xeon).", "HSE06 DFPT permittivity and Born charges with their ground state (22 atoms, 3×3×3 k-mesh, further k-points of its own for the field's response, spin-polarised): 5.4 min on 32 vCPUs (Intel Xeon).", "PBEsol+U single point, 2 runs (22 atoms, spin-polarised): 13 s (4×4×4 k-mesh) and 22 s (6×6×6 k-mesh) on 4 vCPUs (AMD EPYC).", "PBEsol+U relaxation (22 atoms, 4×4×4 k-mesh, spin-polarised, 5 steps): 23 s on 4 vCPUs (AMD EPYC).", "PBEsol+U single point with band energies (22 atoms, 6×6×6 k-mesh, bands at 20 k-points, spin-polarised): 11 s on 16 vCPUs (AMD EPYC).", "PBEsol+U single point with band energies (22 atoms, 6×6×6 k-mesh, bands at 5 k-points, spin-polarised): 29 s on 4 vCPUs (Intel Xeon).", "PBEsol+U DFPT Γ-point phonons, permittivity and Born charges with their ground state (22 atoms, 5×5×5 k-mesh, further k-points of its own for the field's response, spin-polarised): 2.0 min on 16 vCPUs (AMD EPYC).", "Together these used 4.8 vCPU-hours."]}}